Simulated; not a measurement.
{"formula": "C10H14CuIS2", "space_group": "C2/m", "property": "Seebeck coefficient against doping and temperature", "of": {"carriers": "holes"}, "method": {"name": "Boltzmann equation at a constant relaxation time, on HSE06's bands with spin–orbit coupling, as our own script fitted them to its levels and r²SCAN's", "program": "The DFT code and BoltzTraP2 26.3.1", "known_error": "In our only tests with gaps over 1 eV in r²SCAN, on three oxides and TiCoSb, whose gaps reach 2.2 eV, it fell short of all 14 measured coefficients, typically by a third. Our checks add no k-points between the lines that a note describes, so a value can occasionally be off by several times what they show, above all where many bands cross near an edge, as in a supercell."}, "notes": ["Each mass is that of one parabolic band with as many holes and the same conductivity or Seebeck coefficient.", "The values without an axis are for grains of all orientations side by side. In so low a symmetry the axes are the conductivity's principal ones, which are found anew at each doping and temperature.", "While one sign of carrier conducts, the coefficient depends on how the relaxation time changes with energy, and not on its length. The second set of values has scattering in proportion to the density of states, which in doped crystals missed measurements by more, nearly always falling short, and sometimes had the wrong sign.", "The highest power factor is sought among the dopings of 10¹⁷ to 10²¹ per cm³ that give the coefficient the carriers' own sign, and leave the Fermi level within 0.5 eV of the gap.", "Doping only moves the Fermi level in the static crystal's bands, which is crude at 10²¹ per cm³. Phonon drag and polarons are left out, and whether the crystal can be so doped or so heated isn't calculated.", "The remaining notes are on the crystal's structure and ground state.", "r²SCAN binds monovalent Cu in halides too weakly against divalent Cu and the metal, by 0.3 to 0.5 eV for each Cu atom in our tests against measurement. So it makes the real CuCl, CuBr and CuI unstable, and halides with less Cu too stable.", "r²SCAN+rVV10 puts Cu's and Ag's filled d levels too high, so such a compound's gap is typically 0.6 to 1.1 eV too narrow, and can close."], "caution": "Some of these results are doubtful; see the notes after them.", "values": {"net_doping_per_cm3": [1e+18, 1e+19, 1e+20, 1e+21], "seebeck_coefficient_microvolt_per_K": {"300 K": [702, 503, 303, 84], "600 K": [708, 509, 309, 87], "900 K": [721, 523, 323, 111]}, "seebeck_coefficient_with_scattering_by_density_of_states_microvolt_per_K": {"300 K": [720, 522, 323, 116], "600 K": [729, 530, 330, 112], "900 K": [741, 543, 343, 134]}, "seebeck_coefficient_by_axis_microvolt_per_K": {"best conducting": {"300 K": [707, 508, 308, 89], "600 K": [708, 509, 308, 84], "900 K": [708, 510, 309, 86]}, "second": {"300 K": [703, 504, 304, 87], "600 K": [710, 511, 311, 89], "900 K": [723, 525, 325, 115]}, "third": {"300 K": [682, 483, 283, 62], "600 K": [705, 506, 306, 94], "900 K": [760, 562, 364, 183]}}, "conductivity_over_relaxation_time_1e18_per_ohm_m_s": {"300 K": [0.0021, 0.021, 0.2, 1.6], "600 K": [0.0013, 0.013, 0.12, 0.96], "900 K": [0.00093, 0.0092, 0.091, 0.71]}, "conductivity_over_relaxation_time_by_axis_1e18_per_ohm_m_s": {"best conducting": {"300 K": [0.0032, 0.032, 0.32, 2.6], "600 K": [0.002, 0.02, 0.2, 1.5], "900 K": [0.0014, 0.014, 0.14, 1.1]}, "second": {"300 K": [0.002, 0.02, 0.19, 1.5], "600 K": [0.0012, 0.012, 0.12, 0.94], "900 K": [0.00091, 0.0091, 0.089, 0.7]}, "third": {"300 K": [0.00099, 0.0099, 0.096, 0.65], "600 K": [0.00055, 0.0054, 0.053, 0.38], "900 K": [0.00043, 0.0043, 0.042, 0.35]}}, "fermi_level_below_the_valence_band_top_eV": {"300 K": [-0.17, -0.12, -0.05, 0.02], "600 K": [-0.38, -0.26, -0.14, 0.0], "900 K": [-0.59, -0.41, -0.23, -0.02]}, "conductivity_mass_in_electron_masses": {"300 K": [14, 14, 14, 18], "600 K": [22, 22, 23, 29], "900 K": [30, 30, 31, 40]}, "seebeck_mass_in_electron_masses": {"300 K": [5.0, 5.0, 4.8, 3.0], "600 K": [2.6, 2.6, 2.5, 1.5], "900 K": [1.9, 1.9, 1.9, 1.4]}, "highest_power_factor_over_relaxation_time_1e10_W_per_m_K2_s": {"300 K": 2.4, "600 K": 1.6, "900 K": 1.3}, "doping_at_that_power_factor_per_cm3": {"300 K": 3e+20, "600 K": 3e+20, "900 K": 4e+20}, "seebeck_coefficient_at_that_power_factor_microvolt_per_K": {"300 K": 200, "600 K": 205, "900 K": 203}, "gap_of_these_bands_eV": 3.17}, "structure": {"cell": {"a": 8.584, "b": 21.054, "c": 7.306, "beta": 107.28}, "sites": [["Cu", "4g", 0, 0.0632, 0], ["C", "8j", 0.1523, 0.2532, 0.811], ["C", "8j", 0.1682, 0.3687, 0.3705], ["C", "8j", 0.1731, 0.1955, 0.9089], ["C", "8j", 0.2289, 0.3077, 0.9015], ["C", "8j", 0.2392, 0.0877, 0.724], ["H", "8j", 0.0742, 0.3963, 0.4075], ["H", "8j", 0.0767, 0.255, 0.663], ["H", "8j", 0.1085, 0.3307, 0.2734], ["H", "8j", 0.182, 0.4346, 0.1463], ["H", "8j", 0.1773, 0.0502, 0.6256], ["H", "8j", 0.213, 0.3528, 0.826], ["H", "8j", 0.2489, 0.3477, 0.501], ["S", "8j", 0.0717, 0.1271, 0.7863], ["I", "4i", 0.2539, 0, 0.2163]], "relaxed_in": "r²SCAN+rVV10", "starting_structure": "a measured one from the Crystallography Open Database"}, "ground_state": {"method": "r²SCAN+rVV10", "program": "dft", "energy_above_hull_meV_per_atom": 94, "magnetic_order": "none"}, "notes_on_the_results": {"notes": ["The holes are so heavy that they may hop rather than move in bands, which the calculation assumes.", "The bands are r²SCAN's, corrected by a fit to HSE06's own levels at 29 k-points. Near the edges the fit misses a point that is left out of it by about 4 meV, on average.", "The bands have a gap of 3.17 eV.", "Within 0.3 eV of their top, the valence bands have maxima at the zone-boundary point k = (0.5, 0.5, −0.5) (one valley) and at the zone-boundary point k = (0, 1, 0) (one valley, 0.28 eV lower). Here k is in the reciprocal axes of the conventional cell. Valleys with a barrier of under 15 meV between them count as one. Where two bands cross, the interpolation can make the crossing look like a valley.", "The sums count the calculated bands' states within 1.2 eV of the band edges, with BoltzTraP2's limit on the Fermi function's argument (fd._FD_XMAX) set to 60. For the second set, our script finds the mean squared velocity at each energy in bins of 0.005 meV, on up to eight randomly shifted k-meshes.", "BoltzTraP2 interpolated the bands from 224 k-points that symmetry leaves distinct, and misses further points near the edges by about 1 meV. The crystal's lattice planes lie up to 10.5 Å apart, so each k-point near a band edge was put on a line of 12 across the zone, at right angles to those planes. As a check, the sums were repeated with lines of half as many, and with a Fourier series that is smoother from one line to the next, each time with other random shifts. That changes the given tables of Seebeck coefficients and conductivities by 1% or less, with a coefficient's size taken as at least 86 μV/K and at most 500.", "The remaining notes are on the crystal's structure and ground state.", "Its volume ends 8% smaller than in the measured structure from which it began. The calculation leaves out thermal and zero-point expansion."]}, "run_times": {"this_property": ["r²SCAN single point, 2 runs (56 atoms): 9 s (20 k-points) and 18 s (75 k-points) on 16 vCPUs (AMD EPYC).", "r²SCAN single point with band energies, 2 runs (56 atoms, 20 k-points): 14 s (bands at 27 k-points) and 22 s (bands at 59 k-points) on 16 vCPUs (AMD EPYC).", "r²SCAN+SOC single point with band energies, 4 runs (56 atoms, 20 k-points): from 33 s (bands at 4 k-points) to 93 s (bands at 40 k-points) on 16 vCPUs (Intel Xeon), summing to 4.5 min.", "Gaussian-process model of a hybrid's correction to the bands, 3 runs: 1 s each on 4 vCPUs (Intel Xeon), summing to 3 s.", "HSE06+SOC single point with band energies, 3 runs (56 atoms, 6 k-points, light settings): from 2.1 min (bands at 9 k-points) to 3.2 min (bands at 7 k-points) on 32 vCPUs, summing to 8.6 min.", "r²SCAN+SOC single point with band energies, 3 runs (56 atoms, 20 k-points): from 77 s to 3.4 min (both of those: bands at 55 k-points) on 16 vCPUs (Intel Xeon), summing to 6.0 min.", "BoltzTraP2, band interpolation and Boltzmann transport, 3 runs (56 atoms, 10 bands): from 12 s (115 irreducible k-points) to 16 s (224 irreducible k-points) on 4 vCPUs (AMD EPYC), summing to 41 s.", "BoltzTraP2, band interpolation and search for valleys (56 atoms, 10 bands, 66 irreducible k-points): 4 s on 4 vCPUs (AMD EPYC).", "Together these used 7.7 vCPU-hours."]}}